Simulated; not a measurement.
{"formula": "CuScTiS4", "space_group": "Imma", "property": "Bader charges", "method": {"name": "r²SCAN, with Bader's analysis of the density", "program": "our DFT code", "known_error": "In our tests on over 100 crystals, our DFT code's and VASP's mean charges of an element differed by 0.01 e in the median, and by about 0.3 e at most, in perchlorates, where our DFT code's match a calculation with all the electrons."}, "notes": ["A Bader charge is not an oxidation state: in a salt it's usually smaller, and in an alloy it also counts how the atoms share the space.", "Our own script averages the atoms' charges, and gives any maximum of the density on a bond between two like atoms of a non-metal or metalloid to those atoms.", "Electrons between the atoms, as in an electride, count as an atom's unless the density has a maximum there.", "The remaining notes are on the crystal's structure and ground state.", "r²SCAN puts Cu's and Ag's filled d levels too high, so such a compound's gap is typically 0.6 to 1.1 eV too narrow, and can close."], "values": {"mean_charges_e": {"Cu": 0.64, "Sc": 1.85, "Ti": 1.86, "S": -1.09}, "mean_basin_volumes_Å3": {"Cu": 13.8, "Sc": 9.8, "Ti": 9.0, "S": 24.9}}, "structure": {"cell": {"a": 7.133, "b": 7.26, "c": 10.209}, "sites": [["Cu", "4e", 0, 0.25, 0.6242], ["Sc", "4a", 0, 0, 0], ["Ti", "4c", 0.25, 0.25, 0.25], ["S", "8h", 0, 0.015, 0.2517], ["S", "8i", 0.2489, 0.25, 0.0122]], "relaxed_in": "r²SCAN", "starting_structure": "a calculated one from the Alexandria database"}, "ground_state": {"method": "r²SCAN", "program": "our DFT code", "energy_above_hull_meV_per_atom": 0, "magnetic_order": "none"}, "run_times": {"this_property": ["Our DFT code, r²SCAN single point with Bader charges (14 atoms, 7×7×7 k-mesh): 12 s on 16 vCPUs (AMD EPYC)."]}}